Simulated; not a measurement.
{"material": "amorphous SiO₂/largely crystalline HfO₂ with an oxide layer of 50% Gd and 50% Ho", "family": "dipole layers between amorphous silica and largely crystalline hafnia", "design": {"dopant": "Ho", "codopant": "Gd", "share": 50}, "added_cations_1e14_per_cm2": {"Gd": 3.63, "Ho": 3.63}, "method": "Learned potentials made this structure. NEP89 quenched the two films, and PET-MAD relaxed them, and then, with every mass set to 25 u, melted the middle of the stack at 5000 K, held it at 3200 K for 4.5 ps, cooled it to 1400 K in 9 ps and then to 100 K, and relaxed it. r²SCAN in VASP at 420 eV (PAW, Γ point, dipole correction) then relaxed it for up to 12 steps, towards 0.12 eV/Å. Atoms tagged 0 stayed where the potentials put them, and those tagged 2 moved as one body. A threshold shift is the vacuum step of a blank, which is the same stack with a layer of HfO₂, less this stack's. The learned potential is poor for open 4f shells, so it melted Y in place of Gd, and only the DFT relaxation tells the two apart. There Gd is trivalent, with its 4f electrons held in the core, so their levels are left out of the gap. The learned potential is poor for open 4f shells, so it melted Y in place of Ho, and only the DFT relaxation tells the two apart. There Ho is trivalent, with its 4f electrons held in the core, so their levels are left out of the gap. Our DFT code has no PAW file of Eu, Gd or Yb with 4f in the core, so VASP calculated these cells. The undoped ones are our DFT code's.", "check_against_measurements": "This method missed its check: for six elements, differences between mean shifts were 0.32 V off, where 0.25 was allowed and predicting no change gives 0.44. That supports a large change's direction, and not its size. The other quantities are unchecked. Measured with Gd alone, in other stacks: about −0.35 V from a cap of unknown dose, though +0.11 V without the gate's silicon overlayer (Caraveo-Frescas et al., Applied Physics Letters, 2012). No measured shift was compared for Ho.", "limits": "There is no silicon channel, gate metal or fixed charge, and the layer was put at the interface by hand. The potentials have no explicit long-range electrostatics. PET-MAD's energies favour large dipoles more than r²SCAN's do, so it probably exaggerates differences between layers. The slab's free faces can set its gap. The melt's height is fixed by an assumed volume for each oxide, which the added thickness mostly repeats.", "note": "This is one small glass. Its step scatters from glass to glass by 0.6 to 1.2 V, depending on the layer, so only the mean of many is a prediction. A state's shares are of its weight inside VASP's PAW spheres, and another division would give other shares.", "caution": "Some of these results are doubtful; see the notes after them.", "zero_of_the_shifts": "The blank only adds HfO₂ to HfO₂, which should shift nothing, yet its vacuum step lies 0.26 ± 0.05 V from that of the stack with no layer, for an unknown cause. So the zero of these shifts is unsure by about that much, and those from the blank were mostly more negative than the measured ones.", "threshold_shift_of_all_cells_V": {"mean": -0.358, "standard_error": 0.07, "cells": 127, "mean_from_the_stack_with_no_layer": -0.099}, "r2SCAN": {"vacuum_step_hafnia_less_silica_eV": -1.426, "slab_gap_eV": 3.944, "highest_filled_state_shares": {"Si": 0.01, "O": 0.96, "Hf": 0.0, "Ho": 0.01, "Gd": 0.01}, "lowest_empty_state_shares": {"Si": 0.0, "O": 0.13, "Hf": 0.85, "Ho": 0.0, "Gd": 0.01}, "threshold_shift_V": -0.549, "largest_force_left_eV_per_angstrom": 0.101, "dopants": {"Gd": {"effective_coordination_number": 5.21, "oxygen_bond_angstrom": 2.289, "share_of_its_oxygens_on_Si": 0.42, "share_of_its_oxygens_on_Hf": 0.58}, "Ho": {"effective_coordination_number": 5.52, "oxygen_bond_angstrom": 2.254, "share_of_its_oxygens_on_Si": 0.5, "share_of_its_oxygens_on_Hf": 0.68}}, "Si_O_Si_bridges": 40, "oxygens_on_one_Si": 16, "O_O_bonds": 0}, "structure_from_the_learned_potentials": {"cell_angstrom": [10.5, 10.5, 29.0], "elements": "Si Si O O O Si O Si Si O O Si O O Si O O O O O O Si O O Si Si Si Si O O O Si O O O O Si O Si O O O O O Si O O O Si O O Si O Si O O Si O O O Si O Si O O O O O Si O Si O O O O Hf O Hf O Hf O O Hf O Hf Hf O O Hf O O O Hf O Hf O Hf O O O Hf O Hf O Hf Hf O Hf O O O O O O O O O O O O Hf O O O O Hf Hf O O Hf O O O Hf Hf Hf O Hf O O Hf O O O O Ho O Ho O Ho O Gd O Gd O O O O Ho O O Gd Gd O", "tags": "01101100010001111011011010111101100111011111110010010011101000001100010021211111222212222112121221111122111221211121212122121212122221222111221111111111111111111111", "positions_angstrom": [[5.265, 9.789, 6.148], [7.504, 5.78, 9.135], [3.038, 6.5, 14.075], [4.364, 3.748, 6.553], [8.524, 5.275, 10.286], [0.832, 3.218, 12.476], [2.082, 4.79, 7.203], [4.171, 7.804, 8.161], [0.012, 1.104, 6.875], [6.507, 2.792, 12.684], [4.382, 6.175, 7.881], [0.307, 8.926, 5.883], [2.952, 1.602, 7.358], [6.214, 0.397, 11.928], [10.041, 7.551, 11.143], [2.818, 10.105, 12.298], [5.159, 3.91, 10.81], [5.263, 8.869, 7.525], [10.424, 3.846, 11.301], [9.033, 7.095, 12.361], [6.665, 4.502, 8.674], [6.204, 9.436, 12.654], [1.795, 2.943, 9.078], [0.81, 10.486, 5.986], [4.846, 8.793, 17.423], [8.231, 9.89, 6.12], [2.743, 0.986, 11.576], [5.431, 7.434, 10.75], [5.485, 4.137, 16.341], [1.94, 4.226, 13.055], [0.596, 0.721, 8.373], [9.3, 1.559, 13.644], [0.432, 6.28, 10.573], [3.448, 6.298, 5.512], [4.139, 8.991, 5.222], [1.397, 1.83, 11.934], [2.005, 5.258, 14.395], [7.176, 2.31, 10.244], [2.056, 1.378, 8.691], [4.168, 8.029, 9.787], [9.357, 8.169, 9.755], [2.384, 1.269, 15.114], [6.364, 6.73, 9.679], [8.714, 1.344, 12.135], [10.106, 4.938, 10.19], [3.96, 1.98, 11.994], [1.498, 8.148, 5.092], [10.365, 4.466, 8.68], [7.198, 1.64, 11.711], [6.758, 9.815, 5.462], [2.825, 8.132, 7.303], [6.063, 3.299, 9.575], [8.307, 6.558, 7.973], [2.994, 7.885, 5.695], [7.392, 9.442, 13.775], [2.777, 0.697, 9.945], [4.922, 3.224, 12.289], [8.932, 0.849, 6.512], [6.834, 5.276, 14.054], [9.318, 9.075, 5.194], [3.603, 5.219, 6.773], [0.397, 2.699, 6.764], [4.455, 2.186, 7.159], [5.073, 0.924, 6.322], [4.642, 6.66, 11.904], [10.167, 2.972, 13.635], [5.297, 2.321, 8.558], [10.45, 8.149, 7.302], [1.056, 3.74, 7.873], [6.48, 8.503, 11.35], [9.045, 8.014, 8.131], [8.076, 9.159, 7.553], [2.021, 5.766, 23.848], [3.579, 4.844, 18.401], [9.017, 5.766, 23.845], [7.083, 8.679, 19.628], [2.155, 6.98, 19.998], [1.899, 3.461, 18.258], [5.449, 4.646, 20.174], [5.167, 3.607, 18.222], [9.01, 2.957, 23.904], [2.016, 0.516, 23.854], [0.268, 1.808, 23.482], [0.272, 0.554, 21.898], [9.572, 8.06, 16.963], [9.024, 9.645, 22.385], [9.022, 0.517, 23.856], [0.267, 3.28, 22.096], [3.769, 7.056, 23.48], [0.844, 8.574, 16.169], [4.559, 3.838, 13.738], [5.519, 8.206, 23.907], [7.305, 5.596, 19.742], [5.514, 0.516, 23.841], [3.984, 6.243, 19.81], [7.277, 0.549, 21.898], [2.02, 4.394, 22.377], [0.149, 4.544, 18.166], [10.237, 0.33, 14.037], [2.102, 9.867, 20.248], [6.664, 3.422, 14.891], [5.524, 9.917, 20.297], [9.014, 4.391, 22.378], [7.255, 5.802, 21.898], [0.41, 5.777, 19.777], [3.796, 0.568, 19.696], [6.348, 9.375, 17.899], [5.512, 4.396, 22.381], [2.021, 2.958, 23.905], [9.078, 4.957, 20.344], [2.019, 8.208, 23.906], [8.45, 3.983, 15.873], [7.289, 3.969, 18.551], [5.245, 1.96, 19.446], [7.274, 8.526, 22.095], [7.737, 1.558, 17.542], [5.514, 5.764, 23.859], [8.684, 9.849, 20.163], [3.757, 0.547, 21.893], [1.837, 4.372, 20.195], [5.52, 9.637, 22.377], [5.512, 2.956, 23.905], [8.015, 7.167, 18.642], [3.77, 8.522, 22.088], [8.054, 1.739, 14.645], [3.764, 1.807, 23.474], [3.658, 2.632, 15.392], [3.766, 3.27, 22.08], [3.572, 2.49, 17.433], [7.268, 7.055, 23.482], [0.272, 8.526, 22.085], [0.274, 5.803, 21.893], [7.262, 3.276, 22.086], [0.344, 0.776, 19.726], [0.272, 7.06, 23.476], [2.021, 9.644, 22.379], [3.773, 5.799, 21.896], [9.071, 3.111, 17.574], [3.79, 10.003, 17.919], [5.856, 7.143, 20.109], [7.265, 1.81, 23.476], [9.024, 8.206, 23.908], [2.086, 1.82, 19.513], [0.128, 7.271, 18.504], [5.492, 1.705, 15.296], [6.968, 0.107, 15.866], [0.419, 2.188, 17.32], [9.045, 5.43, 14.139], [8.949, 9.762, 16.183], [5.2, 6.768, 14.261], [0.559, 5.901, 14.488], [7.378, 1.421, 19.757], [4.883, 8.812, 13.322], [0.703, 0.341, 16.063], [5.163, 8.439, 15.91], [2.442, 4.319, 15.662], [4.097, 7.564, 18.195], [0.574, 8.48, 11.978], [1.923, 8.494, 18.403], [8.849, 7.177, 15.38], [9.402, 2.146, 19.61], [9.498, 8.727, 13.86], [2.807, 8.053, 12.343], [0.348, 10.068, 18.228]]}, "structure_after_r2SCAN": {"cell_angstrom": [10.5, 10.5, 29.0], "elements": "Si Si O O O Si O Si Si O O Si O O Si O O O O O O Si O O Si Si Si Si O O O Si O O O O Si O Si O O O O O Si O O O Si O O Si O Si O O Si O O O Si O Si O O O O O Si O Si O O O O Hf O Hf O Hf O O Hf O Hf Hf O O Hf O O O Hf O Hf O Hf O O O Hf O Hf O Hf Hf O Hf O O O O O O O O O O O O Hf O O O O Hf Hf O O Hf O O O Hf Hf Hf O Hf O O Hf O O O O Ho O Ho O Ho O Gd O Gd O O O O Ho O O Gd Gd O", "tags": "01101100010001111011011010111101100111011111110010010011101000001100010021211111222212222112121221111122111221211121212122121212122221222111221111111111111111111111", "positions_angstrom": [[5.265, 9.789, 6.148], [7.499, 5.782, 9.131], [3.098, 6.661, 14.103], [4.364, 3.748, 6.553], [8.532, 5.303, 10.283], [0.874, 3.372, 12.514], [2.082, 4.79, 7.203], [4.171, 7.804, 8.161], [0.012, 1.104, 6.875], [6.484, 2.927, 12.618], [4.382, 6.175, 7.881], [0.307, 8.926, 5.883], [2.952, 1.602, 7.358], [6.232, 0.514, 11.852], [10.041, 7.66, 11.079], [2.751, 10.234, 12.393], [5.096, 3.972, 10.732], [5.263, 8.869, 7.525], [10.514, 4.044, 11.339], [9.038, 7.214, 12.294], [6.665, 4.502, 8.674], [6.251, 9.548, 12.556], [1.801, 2.946, 9.072], [0.81, 10.486, 5.986], [4.707, 9.258, 17.243], [8.231, 9.89, 6.12], [2.733, 1.088, 11.609], [5.466, 7.483, 10.742], [5.441, 4.484, 16.15], [1.975, 4.356, 13.152], [0.596, 0.721, 8.373], [9.269, 1.747, 13.564], [0.425, 6.407, 10.46], [3.448, 6.298, 5.512], [4.139, 8.991, 5.222], [1.42, 1.992, 11.939], [1.97, 5.509, 14.391], [7.186, 2.399, 10.193], [2.056, 1.378, 8.691], [4.164, 8.039, 9.79], [9.318, 8.263, 9.73], [2.342, 1.59, 15.015], [6.364, 6.734, 9.68], [8.734, 1.536, 12.046], [10.124, 5.028, 10.16], [3.968, 2.066, 12.015], [1.498, 8.148, 5.092], [10.365, 4.466, 8.68], [7.197, 1.768, 11.662], [6.758, 9.815, 5.462], [2.825, 8.132, 7.303], [6.032, 3.329, 9.547], [8.307, 6.558, 7.973], [2.994, 7.885, 5.695], [7.43, 9.584, 13.679], [2.766, 0.744, 9.985], [4.899, 3.348, 12.234], [8.932, 0.849, 6.512], [6.839, 5.472, 13.901], [9.318, 9.075, 5.194], [3.603, 5.219, 6.773], [0.397, 2.699, 6.764], [4.455, 2.186, 7.159], [5.073, 0.924, 6.322], [4.712, 6.729, 11.932], [10.174, 3.13, 13.631], [5.297, 2.321, 8.558], [10.45, 8.149, 7.302], [1.056, 3.74, 7.873], [6.506, 8.609, 11.252], [9.045, 8.014, 8.131], [8.076, 9.159, 7.553], [1.917, 6.285, 23.633], [3.547, 5.326, 18.15], [8.913, 6.285, 23.63], [6.928, 9.134, 19.453], [2.05, 7.458, 19.808], [1.86, 3.997, 17.959], [5.349, 5.116, 19.975], [5.104, 4.056, 18.058], [8.906, 3.475, 23.689], [1.912, 1.034, 23.639], [0.164, 2.326, 23.267], [0.168, 1.073, 21.684], [9.403, 8.319, 16.896], [8.919, 10.164, 22.17], [8.918, 1.036, 23.641], [0.163, 3.799, 21.881], [3.665, 7.574, 23.266], [0.711, 8.889, 16.131], [4.554, 4.044, 13.647], [5.414, 8.724, 23.693], [7.19, 6.056, 19.544], [5.41, 1.034, 23.626], [3.853, 6.694, 19.602], [7.172, 1.067, 21.683], [1.916, 4.912, 22.162], [0.095, 5.072, 17.941], [10.185, 0.506, 13.96], [2.023, 10.411, 20.062], [6.653, 3.661, 14.789], [5.399, 10.391, 20.098], [8.91, 4.91, 22.164], [7.151, 6.321, 21.683], [0.322, 6.241, 19.602], [3.702, 1.087, 19.466], [6.197, 9.87, 17.747], [5.408, 4.914, 22.166], [1.917, 3.477, 23.69], [8.972, 5.451, 20.133], [1.915, 8.727, 23.692], [8.436, 4.259, 15.69], [7.209, 4.436, 18.352], [5.176, 2.438, 19.282], [7.169, 9.045, 21.881], [7.737, 1.987, 17.308], [5.41, 6.282, 23.644], [8.518, 10.277, 19.975], [3.653, 1.065, 21.678], [1.815, 4.905, 19.972], [5.415, 10.156, 22.162], [5.407, 3.475, 23.69], [7.842, 7.618, 18.41], [3.666, 9.041, 21.873], [8.001, 1.946, 14.524], [3.66, 2.325, 23.259], [3.639, 2.914, 15.281], [3.662, 3.789, 21.865], [3.548, 2.893, 17.308], [7.164, 7.574, 23.268], [0.168, 9.045, 21.871], [0.169, 6.322, 21.678], [7.157, 3.795, 21.871], [0.347, 1.376, 19.54], [0.168, 7.578, 23.261], [1.916, 10.163, 22.164], [3.669, 6.318, 21.682], [9.02, 3.54, 17.459], [3.646, 10.476, 17.708], [5.732, 7.589, 19.914], [7.16, 2.328, 23.262], [8.92, 8.724, 23.693], [2.063, 2.38, 19.318], [-0.064, 7.842, 18.545], [5.436, 1.983, 15.232], [6.899, 0.349, 15.702], [0.367, 2.638, 17.234], [9.022, 5.645, 14.026], [8.808, 10.0, 16.16], [5.238, 6.957, 14.208], [0.56, 6.235, 14.271], [7.301, 1.812, 19.523], [4.91, 8.938, 13.197], [0.618, 0.705, 15.981], [5.133, 8.819, 15.771], [2.287, 4.592, 15.722], [3.954, 8.052, 18.042], [0.582, 8.599, 11.889], [1.776, 8.98, 18.286], [8.816, 7.338, 15.312], [9.312, 2.657, 19.454], [9.605, 8.856, 13.817], [2.821, 8.162, 12.264], [0.293, 10.596, 18.133]]}, "notes_on_the_results": {"known_limit": "Where our DFT code holds a lanthanide's 4f shell in the core, it uses pslibrary's PAW files with an added f projector. That projector was set by agreement with VASP, so a repeat in VASP isn't wholly independent. "}, "run_times": ["melt and quench of 2 cells with the learned potential PET-MAD, 64 runs (164 atoms): 2,110 to 5,670 s each on 4 vCPUs (AMD EPYC, Intel Xeon).", "r²SCAN relaxation in VASP, 128 runs (164 atoms): 1,532 to 10,243 s each on 16 vCPUs (AMD EPYC, Intel Xeon).", "HSE06 single point in VASP, 4 runs (164 atoms): 1,679 to 2,540 s each on 16 vCPUs (AMD EPYC, Intel Xeon)."]}